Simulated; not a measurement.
{"formula": "CaBi3O(PO4)3", "space_group": "P2_1/m", "property": "Bader charges", "method": {"name": "r²SCAN, with Bader's analysis of the density", "program": "our DFT code", "known_error": "In our tests on over 100 crystals, our DFT code's and VASP's mean charges of an element differed by 0.01 e in the median, and by about 0.3 e at most, in perchlorates, where our DFT code's match a calculation with all the electrons."}, "notes": ["Sites are numbered by element in the order of the structure's list, and are given only where an element's atoms differ by 0.05 e or more.", "A Bader charge is not an oxidation state: in a salt it's usually smaller, and in an alloy it also counts how the atoms share the space.", "Our own script averages the atoms' charges, and gives any maximum of the density on a bond between two like atoms of a non-metal or metalloid to those atoms.", "The values leave out spin–orbit coupling.", "The remaining notes are on the crystal's structure and ground state.", "With spin–orbit coupling a gap in r²SCAN is usually too narrow, so it needn't be nearer the real one than the gap without."], "caution": "The crystal's structure or ground state is in some doubt; see the notes after the results.", "values": {"mean_charges_e": {"Ca": 1.71, "Bi": 2.08, "P": 3.86, "O": -1.5}, "charges_of_unlike_sites_e": {"Bi1": 2.04, "Bi2": 2.04, "Bi3": 2.16, "O1": -1.53, "O2": -1.25, "O3": -1.52, "O4": -1.57, "O5": -1.47, "O6": -1.51, "O7": -1.5, "O8": -1.53, "O9": -1.52, "O10": -1.53}, "mean_basin_volumes_Å3": {"Ca": 13.1, "Bi": 19.1, "P": 2.9, "O": 16.3}}, "structure": {"cell": {"a": 7.224, "b": 7.052, "c": 11.51, "beta": 97.96}, "sites": [["Ca", "2e", 0.3588, 0.25, 0.8182], ["Bi", "2a", 0, 0, 0], ["Bi", "2e", 0.2754, 0.25, 0.2556], ["Bi", "2e", 0.7582, 0.25, 0.4382], ["P", "2e", 0.266, 0.25, 0.5388], ["P", "2e", 0.6563, 0.25, 0.1137], ["P", "2e", 0.777, 0.25, 0.753], ["O", "2e", 0.0882, 0.25, 0.4465], ["O", "2e", 0.1678, 0.25, 0.0771], ["O", "2e", 0.4367, 0.25, 0.4693], ["O", "2e", 0.5242, 0.25, 0.0015], ["O", "2e", 0.5628, 0.25, 0.2295], ["O", "2e", 0.8415, 0.25, 0.6316], ["O", "2e", 0.9555, 0.25, 0.8482], ["O", "4f", 0.221, 0.5682, 0.8731], ["O", "4f", 0.2724, 0.0751, 0.6193], ["O", "4f", 0.3414, 0.5751, 0.2272]], "relaxed_in": "r²SCAN", "starting_structure": "a calculated one from the Alexandria database"}, "ground_state": {"method": "r²SCAN", "program": "our DFT code", "energy_above_hull_meV_per_atom": 95, "magnetic_order": "none"}, "notes_on_the_results": {"notes": ["The remaining notes are on the crystal's structure and ground state.", "The ground state's band edges weren't searched for again with spin–orbit coupling, so its gap with that may be too wide.", "Without spin–orbit coupling, a wide gap in r²SCAN of an oxide of Bi is typically within about 10% of the measured edge of absorption."]}, "run_times": {"this_property": ["Our DFT code, r²SCAN single point with Bader charges (40 atoms, 80 k-points): 32 s on 16 vCPUs (AMD EPYC)."]}}